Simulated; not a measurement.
{"material": "Pm-3m MgPd(110) on Fm-3m TiN(100)", "family": "joints between two conductors", "design": {"substrate": "TiN", "film": "MgPd", "fit": 1}, "method": "One abrupt interface between two stoichiometric slabs in vacuum, at 0 K, with the film strained to the substrate. Indices are on the axes of each space group's standard setting. Each crystal was relaxed beforehand in r²SCAN+rVV10 in VASP. The learned potential PET-MAD ranked its faces and endings, and with D3 chose the arrangement, and but for magnetic metals and some other magnets set the film's thinning and inner displacements and each slab's far face, which DFT holds as they are. r²SCAN+rVV10 in our DFT code (PAW, 480 eV, dipole correction) relaxed up to 6 Å on each side of the interface, and the same atoms of each slab alone, for up to three pairs of endings. The values are those of the pair with the highest work of separation less the cost of its two cuts, which is the potential's less what the bare slabs gain in DFT.", "check_against_measurements": {"summary": "The works were compared with published values for 30 pairs. The 6 pairs of solid elements, whose values rest on estimated surface energies, were 0.27 J/m² off (root mean square), but the 24 of a metal on a carbide, nitride or boride, mostly measured as liquid drops and then raised by 28% (the median by which the solid metals' calculated surface energies exceed their liquids' measured surface tensions), were 1.3 J/m² too high on average, and their differences hardly beat predicting none (1.15 against 1.26 J/m²). The work functions of 41 faces, nearly all of elements, were 0.31 eV off, and 0.11 eV too low on average. Works between other compounds, and the distance, are unchecked. About a fifth of the library was added after this comparison: most of its magnets, ordered alloys and semimetals, every crystal of over 24 atoms, and those with Pr, Nd or a noble gas.", "properties": {"work of separation": {"bar": "missed, with an error in a change of 1.18 J/m², against a bar of 0.45 and 1.44 for predicting no change", "least_change_taken_as_resolved": "1.45 J/m²"}, "contact potential": {"bar": "missed, with an error in a change of 0.41 eV, against a bar of 0.30 and 0.82 for predicting no change", "least_change_taken_as_resolved": "0.45 eV"}}}, "warnings": ["Nothing tests how far the two crystals would react in time, or whether this interface could be grown. Other faces, endings or oxygen contents can give very different values."], "substrate": {"formula": "TiN", "space_group": "Fm-3m", "lattice_lengths_A": [4.233, 4.233, 4.233], "face": "(100)", "cells_in_the_ending": 1, "outer_planes_before_relaxing": "TiN, TiN at 2.1 Å", "on_the_relaxed_bare_face": "each element's outermost atom lies at a depth of 0.0 Å for N and 0.2 Å for Ti", "bare_work_function_eV": 2.81}, "film": {"formula": "MgPd", "space_group": "Pm-3m", "lattice_lengths_A": [3.142, 3.142, 3.142], "face": "(110)", "cells_in_the_ending": 1, "outer_planes_before_relaxing": "MgPd, MgPd at 2.2 Å", "on_the_relaxed_bare_face": "each element's outermost atom lies at a depth of 0.0 Å for Mg and 0.3 Å for Pd", "note": "The lattice lengths are the unstrained crystal's, and the bare levels the strained film's.", "bare_work_function_eV": 4.21}, "fit": "2 cells of MgPd(110) on 3 of TiN(100), with [001] along [011], in 26.9 Å² and 60 atoms; the film is strained by +1.0% and −4.8% in the plane and +2.3% along its normal", "values": {"work_of_separation_J_per_m2": 1.54, "shortest_distance_across_A": 2.37, "contact_potential_eV": 1.4}, "standard_errors": {}, "definitions": {"work_of_separation_J_per_m2": "The energy to part the interface into two relaxed slabs, with the film still strained.", "shortest_distance_across_A": "The shortest distance between an atom of the substrate and one of the film.", "contact_potential_eV": "The film's work function less the substrate's, on the bare faces that join."}, "search": ["the learned potential PET-MAD, with D3's dispersion, relaxed 32 placings, and has a work of separation of 1.77 J/m² for this one", "TiN ends, before relaxing and in one cell of its face, in TiN, TiN at 2.1 Å", "MgPd ends, before relaxing and in one cell of its face, in MgPd, MgPd at 2.2 Å"], "other_endings": [], "bonding": "shortest distance across 2.37 Å (Mg–N, the film's atom first); contacts within 1.17 times their covalent radii and 0.7 Å of both atoms' shortest: Mg–N 7.4 per nm² at 2.37 Å, Pd–Ti 11.2 per nm² at 2.75–3.02 Å, Mg–Ti 14.9 per nm² at 3.04 Å", "structure": {"cell_A": [[2.993, 0.0, 0.0], [0.0, 8.979, 0.0], [0.0, 0.0, 38.4]], "symbols": "Ti N Ti N Ti N Ti N Ti N Ti N Ti N Ti N Ti N Ti N Ti N Ti N Ti N Ti N Ti N Ti N Ti N Ti N Mg Pd Mg Pd Mg Pd Mg Pd Mg Pd Mg Pd Mg Pd Mg Pd Mg Pd Mg Pd Mg Pd Mg Pd", "substrate_atoms": 36, "positions_from_the_learned_potential_A": [[1.5, 1.49, 7.14], [0.0, 8.98, 6.96], [2.99, 8.98, 9.14], [1.5, 1.49, 9.12], [1.49, 1.5, 11.22], [2.99, 8.98, 11.25], [2.99, 0.01, 13.36], [1.5, 1.5, 13.36], [1.5, 1.52, 15.51], [0.0, 0.01, 15.44], [0.0, 8.93, 17.45], [1.5, 1.44, 17.66], [1.5, 4.49, 7.14], [0.0, 2.99, 6.96], [2.99, 2.99, 9.14], [1.5, 4.49, 9.12], [1.49, 4.49, 11.22], [2.99, 2.99, 11.25], [2.99, 2.99, 13.4], [1.5, 4.48, 13.36], [1.5, 4.47, 15.51], [0.0, 2.99, 15.55], [2.99, 2.99, 17.65], [1.5, 4.55, 17.66], [1.5, 7.48, 7.14], [0.0, 5.99, 6.96], [2.99, 5.98, 9.14], [1.5, 7.48, 9.12], [1.49, 7.48, 11.22], [2.99, 5.98, 11.25], [2.99, 5.98, 13.36], [1.5, 7.48, 13.31], [1.5, 7.48, 15.39], [0.0, 5.98, 15.44], [0.0, 6.03, 17.45], [1.5, 7.48, 17.48], [1.5, 7.49, 31.44], [0.01, 0.76, 31.23], [1.5, 0.76, 29.08], [0.01, 7.49, 29.11], [1.5, 7.49, 26.85], [0.01, 0.76, 26.85], [1.5, 0.74, 24.56], [0.01, 7.49, 24.56], [1.5, 7.49, 22.28], [0.01, 0.73, 22.28], [1.5, 0.88, 19.91], [0.0, 7.49, 20.1], [1.5, 3.0, 31.44], [0.01, 5.25, 31.23], [1.5, 5.25, 29.08], [0.01, 3.0, 29.11], [1.5, 3.0, 26.85], [0.01, 5.25, 26.85], [1.5, 5.27, 24.56], [0.01, 3.0, 24.67], [1.5, 3.0, 22.52], [0.01, 5.27, 22.28], [1.5, 5.12, 19.92], [0.01, 3.0, 20.43]], "relaxed_positions_A": [[1.5, 1.49, 7.14], [0.0, 8.98, 6.96], [2.99, 8.98, 9.14], [1.5, 1.49, 9.12], [1.49, 1.5, 11.22], [2.99, 8.98, 11.25], [2.99, 0.01, 13.35], [1.49, 1.5, 13.34], [1.49, 1.53, 15.46], [-0.0, 0.01, 15.45], [-0.0, 8.92, 17.45], [1.5, 1.45, 17.63], [1.5, 4.49, 7.14], [0.0, 2.99, 6.96], [2.99, 2.99, 9.14], [1.5, 4.49, 9.12], [1.49, 4.49, 11.22], [2.99, 2.99, 11.25], [2.99, 2.99, 13.37], [1.49, 4.48, 13.34], [1.49, 4.46, 15.45], [-0.0, 2.99, 15.54], [2.99, 2.99, 17.64], [1.5, 4.54, 17.63], [1.5, 7.48, 7.14], [0.0, 5.99, 6.96], [2.99, 5.98, 9.14], [1.5, 7.48, 9.12], [1.49, 7.48, 11.22], [2.99, 5.98, 11.25], [2.99, 5.98, 13.35], [1.49, 7.48, 13.3], [1.5, 7.48, 15.37], [-0.0, 5.98, 15.45], [-0.0, 6.04, 17.45], [1.5, 7.48, 17.45], [1.5, 7.49, 31.45], [0.0, 0.75, 31.24], [1.5, 0.75, 29.09], [0.0, 7.49, 29.12], [1.5, 7.49, 26.86], [0.0, 0.75, 26.86], [1.5, 0.74, 24.58], [0.0, 7.49, 24.58], [1.5, 7.49, 22.3], [0.0, 0.73, 22.29], [1.5, 0.86, 19.92], [0.0, 7.48, 20.1], [1.5, 3.0, 31.45], [0.0, 5.24, 31.24], [1.5, 5.24, 29.09], [0.0, 3.0, 29.12], [1.5, 3.0, 26.86], [0.0, 5.24, 26.86], [1.5, 5.26, 24.58], [0.0, 3.0, 24.67], [1.5, 3.0, 22.5], [0.0, 5.26, 22.29], [1.5, 5.13, 19.93], [0.0, 3.0, 20.39]], "largest_force_eV_per_A": 0.041}, "run_times": ["structure search with the learned potential PET-MAD and D3 (60 atoms): 95 s on 16 vCPUs (AMD EPYC).", "r²SCAN+rVV10 relaxation of a slab in our DFT code, 3 runs (24 to 60 atoms): 23 to 94 s each on 16 vCPUs (AMD EPYC).", "r²SCAN+rVV10 single point of a slab in our DFT code, 3 runs (24 to 60 atoms): 20 to 122 s each on 16 vCPUs (AMD EPYC)."]}